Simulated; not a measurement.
{"material": "Ga0.75Sc0.25N with Gd on 8.33% of the cation sites, stress-free", "series": ["Wurtzites with 4 Gd on cation sites, in a cell of 48 formula units, stress-free: the host changes", "Ga0.75Sc0.25N with 4 X on cation sites, in a cell of 48 formula units, stress-free: the element X changes", "Ga0.75Sc0.25N with n Gd on cation sites, in a cell of 48 formula units, stress-free: the number n changes"], "method": "Plane-wave PAW DFT in our DFT code, with static nuclei, in a neutral periodic cell of 48 formula units, Ga32Sc12Gd4N48. Structures were searched with the learned potential PET-MAD, which also proposed the steps, and relaxed on r²SCAN+rVV10's forces at the k-point (¼, ¼, ¼). Values in r²SCAN, PBEsol and LDA are each relaxed again in that functional, on its own lattice, and HSE06's are single points on the r²SCAN+rVV10 structures. Energies, gaps and charges are taken on four k-points that include Γ, after a search for lower electronic states, which also tries spin in the main method, and in the others if the gap is narrow. A gap is between the last filled and the first empty level there, a defect's included. The smooth cutoff is centred at 570 eV, or 510 eV in HSE06. The cell's size and c/a are free, and it keeps its hexagonal shape. The cations are in one fixed quasi-random arrangement. The 4f shell of Gd is held in the core. Coordinations are Hoppe's effective ones, with their weighted bond lengths. The dopants' and vacancies' sites aren't searched again in the reversed state, so it can differ in energy. Uniform reversal is a climbing elastic band on which the columns of atoms along c are held in step. The atoms are otherwise free. A barrier is its top over the starting state. That top wasn't tested for a second unstable direction, so a lower way may lie beside it. The polarisation is half the charge that a reversal moves along c, by Berry phases. Those phases, and the images' and the reversed state's energies, are at (¼, ¼, ¼). The steepest slope is the field along c at which the band's own path would run downhill throughout. Nothing is relaxed in a field, so it only estimates the intrinsic coercive field. Real films switch by nuclei and moving walls, at lower fields. The free path holds no atoms, and its barrier depends on the cell's size. It was searched with PET-MAD, on which its way between the saddles rests. The other methods have only the saddle that is highest in the main one.", "known_errors": ["The checks against measurements give mean differences, for r²SCAN+rVV10 unless another method is named. Our marks were set beforehand. A value's is in brackets, and changes between compositions or stresses have to be within 50% of their size, with 80% going the right way.", "The polarisation, against the remanent one of AlScN, AlBN, AlYN, AlGdN, GaScN and ZnMgO films: 7% off on 15 values (mark 10%); the changes are 37% off; 6 of 6 go the right way. This met our marks.", "The steepest slope of a uniform reversal's energy against its polarisation, in stress-free cells, against alloy films' coercive fields: 4.0 times as large on 9 values (mark 50%). This missed our marks. In clamped AlScN it's 6 times. Films switch by nuclei and moving walls.", "That slope's relative changes, against those of coercive fields: the changes are 39% off; 12 of 14 go the right way. This met our marks.", "Barriers have no measured values. Other dopants weren't checked, nor the effects of vacancies.", "VASP's r²SCAN+rVV10 differs by 1% on 6 barriers (of 228 meV per formula unit on average).", "In undoped crystals, on 24 barriers (of 409 meV per formula unit on average), the differences from the RPA are 3% for r²SCAN+rVV10, 4% for r²SCAN, 8% for PBEsol, 4% for LDA and 2% for HSE06.", "The free path is searched twice, the second time harder, and the lower sound one is kept. ", "Our DFT code warns that the Berry phases' mesh is coarse, but 2×2×4 k-points changed 7 polarisations by 0.2% at most.", "Another quasi-random arrangement of the dopants changed 12 uniform barriers by 4% on average, and 19 meV per formula unit at most."], "starting_state": {"r²SCAN+rVV10": {"a_A": 3.329, "c_A": 5.213, "c_over_a": 1.566, "mean_u": 0.3883, "least_and_most_buckling_of_a_column_A": [0.38, 0.67], "volume_per_cation_site_A3": 25.02, "by_element": {"Ga": {"coordination": 4.0, "bond_A": 1.963, "bader_charge_e": 1.64}, "Gd": {"coordination": 4.0, "bond_A": 2.239, "bader_charge_e": 1.88}, "Sc": {"coordination": 4.0, "bond_A": 2.086, "bader_charge_e": 1.89}, "N": {"coordination": 3.8, "bond_A": 1.998, "bader_charge_e": -1.72}}}, "gap_eV": {"r²SCAN+rVV10": 2.66, "HSE06": 3.47}}, "uniform_reversal": {"by the layered hexagonal structure": {"motion": "Each buckled layer flattens, and buckles the other way.", "barrier_meV_per_formula_unit": {"r²SCAN+rVV10": 230.1, "r²SCAN": 239.7, "PBEsol": 207.7, "LDA": 211.0, "HSE06": 237.2}, "polarisation_uC_per_cm2": {"r²SCAN+rVV10": 113.3, "r²SCAN": 113.3, "PBEsol": 113.4, "LDA": 115.1}, "steepest_slope_as_a_field_there_and_back_MV_per_cm": {"r²SCAN+rVV10": [22.2, 21.5], "r²SCAN": [22.9, 22.4], "PBEsol": [20.1, 19.7], "LDA": [20.7, 20.2]}, "reversed_state's_energy_meV_per_formula_unit": {"r²SCAN+rVV10": 9.5, "r²SCAN": 8.8, "PBEsol": 7.9, "LDA": 9.1}, "r²SCAN+rVV10": {"anions'_mean_travel_against_the_cations_A": 1.174, "effective_charge_of_an_anion_over_that_travel_e": -3.01, "images": {"charge_switched_uC_per_cm2": [0.0, 6.5, 15.8, 29.3, 50.1, 79.6, 114.8, 149.6, 178.3, 198.3, 211.5, 220.5, 226.5], "energy_meV_per_formula_unit": [0.0, 9.4, 38.6, 85.0, 144.7, 203.7, 229.9, 204.2, 147.2, 90.5, 46.3, 18.6, 9.5], "largest_force_left_eV_per_A": 0.08}}, "top": {"r²SCAN+rVV10": {"a_A": 3.476, "c_A": 4.629, "c_over_a": 1.331, "mean_u": 0.502, "least_and_most_buckling_of_a_column_A": [-0.02, 0.0], "volume_per_cation_site_A3": 24.22, "by_element": {"Ga": {"coordination": 3.9, "bond_A": 1.994, "bader_charge_e": 1.66}, "Gd": {"coordination": 4.7, "bond_A": 2.265, "bader_charge_e": 1.88}, "Sc": {"coordination": 4.6, "bond_A": 2.126, "bader_charge_e": 1.9}, "N": {"coordination": 3.9, "bond_A": 2.038, "bader_charge_e": -1.74}}}, "gap_eV": {"r²SCAN+rVV10": 1.77, "HSE06": 2.51}}}}, "lowest_free_path_found": {"search": "PET-MAD relaxed 10 paths, towards 1 reversed state. The one that was kept, by its r²SCAN+rVV10 top, began as the route by the layered hexagonal structure, taken by single columns. It has 19 high summits in PET-MAD, of which r²SCAN+rVV10 refined 1.", "barrier_meV_per_formula_unit": {"r²SCAN+rVV10": 78.6, "r²SCAN": 74.6, "PBEsol": 72.6, "LDA": 77.8, "HSE06": 72.0}, "r²SCAN+rVV10": {"barrier_eV_per_cell": 3.77, "barrier_over_the_lowest_uniform_one": 0.34, "columns_at_the_top": {"under a fifth of the way": 10, "on their way": 1, "over four fifths of the way": 13}}, "top": {"r²SCAN+rVV10": {"a_A": 3.353, "c_A": 5.223, "c_over_a": 1.557, "mean_u": 0.5184, "least_and_most_buckling_of_a_column_A": [-0.67, 0.67], "volume_per_cation_site_A3": 25.43, "by_element": {"Ga": {"coordination": 3.9, "bond_A": 1.96, "bader_charge_e": 1.64}, "Gd": {"coordination": 4.2, "bond_A": 2.257, "bader_charge_e": 1.9}, "Sc": {"coordination": 4.0, "bond_A": 2.088, "bader_charge_e": 1.89}, "N": {"coordination": 3.7, "bond_A": 1.995, "bader_charge_e": -1.72}}}, "gap_eV": {"r²SCAN+rVV10": 2.34, "HSE06": 3.12}}}, "changes": {"from": "GaN with Sc on 25% of the cation sites, stress-free", "the barrier to uniform reversal by the layered hexagonal structure, in meV per formula unit": {"r²SCAN+rVV10": -38.1, "r²SCAN": -39.1, "PBEsol": -40.6, "LDA": -41.1, "HSE06": -38.9, "methods_agree_on_the_sign": "yes"}, "the barrier on the lowest free path found, in meV per formula unit": {"r²SCAN+rVV10": -16.8, "r²SCAN": -16.1, "PBEsol": -16.1, "LDA": -16.6, "HSE06": -16.1, "methods_agree_on_the_sign": "yes"}, "the polarisation that reverses by the layered hexagonal structure, in μC/cm²": {"r²SCAN+rVV10": -8.1, "r²SCAN": -7.8, "PBEsol": -8.1, "LDA": -8.6, "methods_agree_on_the_sign": "yes"}}, "r²SCAN+rVV10_structure_at_the_top_by_the_layered_hexagonal_structure": {"cell_A": [[10.429, 0.0, 0.0], [0.0, 12.043, 0.0], [0.0, 0.0, 9.257]], "fractional_positions": {"Ga": "0.9992 0.0012 0.9738; 0.1622 0.2444 0.9744; 0.0038 0.1597 0.2281; 0.1719 0.4061 0.2238; 0.9978 0.9965 0.4693; 0.1634 0.2445 0.4703; 0.9961 0.1503 0.7161; 0.9995 0.4966 0.9824; 0.1650 0.9229 0.2206; 0.9993 0.4970 0.4646; 0.1652 0.7542 0.4747; 0.9930 0.6762 0.7187; 0.1620 0.9175 0.7201; 0.3343 0.1693 0.2212; 0.4972 0.4104 0.2258; 0.5063 0.2459 0.4748; 0.3309 0.5019 0.9710; 0.5012 0.7566 0.9698; 0.5003 0.9249 0.2190; 0.5013 0.7584 0.4734; 0.5030 0.9194 0.7240; 0.8439 0.2407 0.9768; 0.6673 0.1630 0.2198; 0.6679 0.0002 0.4706; 0.8337 0.2364 0.4674; 0.6706 0.1570 0.7249; 0.8328 0.7583 0.9717; 0.8329 0.9269 0.2268; 0.6667 0.5016 0.4647; 0.8309 0.7586 0.4743; 0.6697 0.6792 0.7136; 0.8331 0.9190 0.7180", "Gd": "0.1612 0.4137 0.7259; 0.9976 0.6696 0.2285; 0.8317 0.4093 0.7158; 0.6653 0.5096 0.9781", "Sc": "0.1606 0.7533 0.9620; 0.3270 0.9998 0.9731; 0.5023 0.2494 0.9723; 0.3333 0.9980 0.4676; 0.3325 0.1635 0.7194; 0.5038 0.4173 0.7115; 0.3373 0.6723 0.2197; 0.3336 0.4981 0.4626; 0.3387 0.6745 0.7162; 0.6727 0.9969 0.9736; 0.8356 0.4015 0.2287; 0.6610 0.6802 0.2357", "N": "0.0006 0.9986 0.2264; 0.1694 0.2432 0.2222; 0.0034 0.1599 0.4627; 0.1590 0.4079 0.4653; 0.9984 0.9927 0.7181; 0.1508 0.2284 0.7237; 0.0021 0.1618 0.9830; 0.1668 0.4166 0.9845; 0.0103 0.4828 0.2283; 0.1764 0.7658 0.2136; 0.0004 0.6684 0.4814; 0.1574 0.9137 0.4708; 0.9947 0.5210 0.7207; 0.1580 0.7566 0.7266; 0.9850 0.6622 0.9674; 0.1551 0.9226 0.9716; 0.3323 0.0062 0.2237; 0.5009 0.2466 0.2216; 0.3356 0.1739 0.4769; 0.5094 0.4089 0.4733; 0.3323 0.9904 0.7205; 0.5152 0.2423 0.7276; 0.3257 0.1712 0.9663; 0.4819 0.4170 0.9666; 0.3348 0.4917 0.2299; 0.4964 0.7677 0.2276; 0.3327 0.6776 0.4704; 0.5095 0.9189 0.4706; 0.3406 0.5070 0.7076; 0.5114 0.7609 0.7168; 0.3412 0.6654 0.9696; 0.4969 0.9140 0.9740; 0.6656 0.0020 0.2200; 0.8354 0.2316 0.2356; 0.6648 0.1614 0.4672; 0.8320 0.4125 0.4639; 0.6669 0.9967 0.7260; 0.8357 0.2215 0.7106; 0.6819 0.1693 0.9789; 0.8483 0.4018 0.9824; 0.6580 0.4980 0.2301; 0.8228 0.7716 0.2361; 0.6652 0.6698 0.4717; 0.8313 0.9230 0.4751; 0.6602 0.5202 0.7158; 0.8317 0.7584 0.7111; 0.6678 0.6927 0.9773; 0.8455 0.9158 0.9716"}}, "run_times": ["one route's r²SCAN+rVV10 relaxations and elastic bands in our DFT code, with starts and steps from PET-MAD (96 atoms): 936 s on 8 vCPUs (AMD EPYC).", "a search for paths with PET-MAD, and its r²SCAN+rVV10 saddles in our DFT code, 2 runs (96 atoms): 2,620 to 6,250 s each on 16 vCPUs (AMD EPYC).", "r²SCAN+rVV10 single points in our DFT code, with a search for lower electronic states and Bader charges (96 atoms): 682 s on 16 vCPUs (AMD EPYC).", "the phases, bands and saddle relaxed again in r²SCAN, in our DFT code, with steps from PET-MAD (96 atoms): 714 s on 8 vCPUs (AMD EPYC).", "r²SCAN single points in our DFT code, with a search for lower electronic states (96 atoms): 300 s on 16 vCPUs (AMD EPYC).", "the phases, bands and saddle relaxed again in PBEsol, in our DFT code, with steps from PET-MAD (96 atoms): 760 s on 8 vCPUs (AMD EPYC).", "PBEsol single points in our DFT code, with a search for lower electronic states (96 atoms): 140 s on 16 vCPUs (AMD EPYC).", "the phases, bands and saddle relaxed again in LDA, in our DFT code, with steps from PET-MAD (96 atoms): 599 s on 8 vCPUs (AMD EPYC).", "LDA single points in our DFT code, with a search for lower electronic states (96 atoms): 184 s on 16 vCPUs (AMD EPYC).", "HSE06 single points in our DFT code, with a search for lower electronic states (96 atoms): 45 s on one H200.", "r²SCAN+rVV10 single points in our DFT code, with a search for lower electronic states and Berry phases (96 atoms): 479 s on 16 vCPUs (AMD EPYC).", "r²SCAN single points in our DFT code, with a search for lower electronic states and Berry phases (96 atoms): 313 s on 16 vCPUs (AMD EPYC).", "PBEsol single points in our DFT code, with a search for lower electronic states and Berry phases (96 atoms): 267 s on 16 vCPUs (AMD EPYC).", "LDA single points in our DFT code, with a search for lower electronic states and Berry phases (96 atoms): 161 s on 16 vCPUs (AMD EPYC)."]}